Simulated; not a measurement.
{"formula": "Co3NbO8", "space_group": "P1", "property": "magnetic ordering temperature, exchange couplings and magnons", "method": {"name": "r²SCAN+U (U = 2.3 eV on Co) fit to collinear orders' energies, with a classical Monte Carlo", "program": "The DFT code and UppASD 6.0.2", "known_error": "On oxides and fluorides with a U it was mostly too low, and came within a quarter of the measured ordering temperature for 7 of 9 in our first test but only 1 of 11 in a second, where it gave 0.1 to 2 times the measured one, and it was far too high for a ferromagnetic iodide."}, "notes": ["The couplings are from the energies of collinear orders, with the relaxed crystal held. 96 runs were made, in cells of up to 48 atoms. The k-meshes have 24 to 48 points.", "The Curie–Weiss temperature is much rougher than an ordering temperature, and can have the wrong sign where couplings compete.", "A coupling's neighbours are the number of such pairs that an atom of its first site has, on average.", "With the same couplings, quantum spins S would have mean-field and Curie–Weiss temperatures (S + 1)/S times as large as these classical ones.", "With a U the couplings and magnons may still be too strong. Classical spins order too low, which can hide that in the temperature.", "An element's sites are numbered as they come in the structure.", "The remaining notes are on the crystal's structure and ground state.", "In our tests on oxides, the gap in r²SCAN with a U missed measured ones by 0.5 eV on average, and was about as often too wide as too narrow.", "r²SCAN+U can choose the wrong magnetic order, or give one to a crystal that really has none."], "caution": "Some of these results are doubtful; see the notes after them.", "values": {"curie_temperature_K": 19, "mean_field_temperature_K": 44, "curie_weiss_temperature_K": -9.8, "model_keeps_the_order": true, "magnon_bandwidth_meV": 44, "mean_spins_with_what_they_induce_μB": {"Co2": 1.0, "Co4": 1.0, "Co6": 1.0, "Co3": 1.0}, "chief_couplings": [{"pair": "Co2–Co4", "distance_Å": 2.78, "neighbours": 1, "spins": "opposed", "J_meV": -5.4}, {"pair": "Co2–Co4", "distance_Å": 2.83, "neighbours": 1, "spins": "opposed", "J_meV": -1.96}, {"pair": "Co2–Co4", "distance_Å": 4.88, "neighbours": 1, "spins": "opposed", "J_meV": 0.25}, {"pair": "Co2–Co4", "distance_Å": 4.89, "neighbours": 1, "spins": "opposed", "J_meV": 0.91}, {"pair": "Co6–Co3", "distance_Å": 2.79, "neighbours": 1, "spins": "opposed", "J_meV": -5.06}, {"pair": "Co6–Co3", "distance_Å": 2.85, "neighbours": 1, "spins": "opposed", "J_meV": -2.19}, {"pair": "Co6–Co3", "distance_Å": 4.87, "neighbours": 1, "spins": "opposed", "J_meV": 0.75}, {"pair": "Co6–Co3", "distance_Å": 4.87, "neighbours": 1, "spins": "opposed", "J_meV": 0.27}, {"pair": "Co4–Co6", "distance_Å": 4.82, "neighbours": 1, "spins": "opposed", "J_meV": -0.1}, {"pair": "Co4–Co6", "distance_Å": 4.84, "neighbours": 1, "spins": "opposed", "J_meV": -0.08}, {"pair": "Co4–Co6", "distance_Å": 6.27, "neighbours": 1, "spins": "opposed", "J_meV": -0.09}, {"pair": "Co2–Co6", "distance_Å": 4.82, "neighbours": 1, "spins": "parallel", "J_meV": -0.41}, {"pair": "Co2–Co6", "distance_Å": 6.22, "neighbours": 1, "spins": "parallel", "J_meV": -0.08}, {"pair": "Co2–Co6", "distance_Å": 6.22, "neighbours": 1, "spins": "parallel", "J_meV": 0.08}, {"pair": "Co2–Co6", "distance_Å": 6.25, "neighbours": 1, "spins": "parallel", "J_meV": 0.36}, {"pair": "Co2–Co6", "distance_Å": 6.25, "neighbours": 1, "spins": "parallel", "J_meV": 0.13}, {"pair": "Co2–Co3", "distance_Å": 4.83, "neighbours": 1, "spins": "opposed", "J_meV": -0.24}, {"pair": "Co2–Co3", "distance_Å": 4.83, "neighbours": 1, "spins": "opposed", "J_meV": -0.14}, {"pair": "Co2–Co3", "distance_Å": 6.27, "neighbours": 1, "spins": "opposed", "J_meV": 0.3}, {"pair": "Co2–Co3", "distance_Å": 6.29, "neighbours": 1, "spins": "opposed", "J_meV": 0.16}, {"pair": "Co2–Co3", "distance_Å": 7.39, "neighbours": 1, "spins": "opposed", "J_meV": -0.06}, {"pair": "Co4–Co3", "distance_Å": 5.57, "neighbours": 1, "spins": "parallel", "J_meV": 0.26}, {"pair": "Co4–Co3", "distance_Å": 5.57, "neighbours": 1, "spins": "parallel", "J_meV": -0.17}, {"pair": "Co4–Co3", "distance_Å": 5.57, "neighbours": 2, "spins": "parallel", "J_meV": 0.12}, {"pair": "Co4–Co3", "distance_Å": 5.62, "neighbours": 1, "spins": "parallel", "J_meV": 0.12}, {"pair": "Co2–Co2", "distance_Å": 5.61, "neighbours": 2, "spins": "parallel", "J_meV": 0.98}, {"pair": "Co2–Co2", "distance_Å": 5.64, "neighbours": 2, "spins": "parallel", "J_meV": 3.01}, {"pair": "Co6–Co6", "distance_Å": 5.61, "neighbours": 2, "spins": "parallel", "J_meV": -0.39}, {"pair": "Co3–Co3", "distance_Å": 5.61, "neighbours": 2, "spins": "parallel", "J_meV": 2.85}, {"pair": "Co3–Co3", "distance_Å": 5.64, "neighbours": 2, "spins": "parallel", "J_meV": 0.87}, {"pair": "Co4–Co4", "distance_Å": 5.64, "neighbours": 2, "spins": "parallel", "J_meV": -0.27}]}, "structure": {"cell": {"a": 5.637, "b": 5.635, "c": 9.093, "alpha": 90.38, "beta": 89.98, "gamma": 120.25}, "sites": [["Co", "1a", 0, 0, 0], ["Co", "1a", -0.0007, 0.5043, 0.9988], ["Co", "1a", 0.1626, 0.3364, 0.4979], ["Co", "1a", 0.4941, 0.0007, 0.9998], ["Co", "1a", 0.6573, 0.8304, 0.5005], ["Co", "1a", 0.6573, 0.3355, 0.5002], ["Nb", "1a", 0.1593, 0.8422, 0.7169], ["Nb", "1a", 0.4997, 0.5103, 0.2168], ["O", "1a", 0.1619, 0.3338, 0.1143], ["O", "1a", 0.1612, 0.8297, 0.1038], ["O", "1a", 0.3173, 0.6877, 0.8854], ["O", "1a", 0.3197, 0.1327, 0.8848], ["O", "1a", 0.3401, 0.6439, 0.3811], ["O", "1a", 0.3456, 0.1996, 0.3853], ["O", "1a", 0.5005, 1.0084, 0.6128], ["O", "1a", 0.4859, 0.4981, 0.6038], ["O", "1a", 0.6652, 0.845, 0.1133], ["O", "1a", 0.6635, 0.327, 0.1129], ["O", "1a", 0.7916, 0.6429, 0.3854], ["O", "1a", 0.8314, 0.1685, 0.4009], ["O", "1a", 0.8346, 0.1729, 0.9006], ["O", "1a", 0.8659, 0.6791, 0.8817], ["O", "1a", 0.9887, 0.4963, 0.6118], ["O", "1a", 0.9916, 1.0068, 0.6158]], "relaxed_in": "r²SCAN+U (U = 2.3 eV on Co)", "starting_structure": "a calculated one from the Materials Project"}, "ground_state": {"method": "r²SCAN+U", "program": "dft", "energy_above_hull_meV_per_atom": 164, "magnetic_order": "ferrimagnetic"}, "notes_on_the_results": {"notes": ["Those differ slightly, which adds to the error of any difference between the runs, and can by itself fail a check.", "They are fitted to E = −Σ J e·e over pairs of unit vectors, so a positive J favours parallel spins. There are 50 couplings, out to 7.4 Å, which take in those of longer bonds. Of the couplings, 18 are too small to tell from none, and taken as none. The fit has no separate term for 7 bonds within that reach, the shortest at 7.41 Å, so their couplings are either missing or taken in by others. The fit misses the energies by 0.07 meV per spin, where those energies span 9.4 meV per spin.", "All of one atom's couplings add up to: Co2 +14.2, Co4 +6.38, Co6 +5.79, Co3 +14.1 meV. In such a sum each counts as positive where it favours this order. In the model, parallel spins lie 6.3 meV per spin above this order, with the structure held.", "In the model this order is stable against every small turn, so no spiral, canting or other order lies lower.", "In one direction its order has next to no stiffness, since its layers or chains are hardly coupled or since couplings cancel, and a lone layer or chain of such spins never quite orders. So the Monte Carlo's figure is only an estimate: the temperature at which the order spreads across the finite sample that was simulated, or across one of its layers. Whether and where the real crystal orders would depend on its anisotropy and on quantum fluctuations, which are left out.", "The magnons are from linear spin-wave theory without anisotropy, and long waves travel at 7.1 km/s in the fastest direction and 2.1 in the slowest.", "The remaining notes are on the crystal's structure and ground state.", "The crystal's structure is within 0.1 Å of space group Cc.", "Its opposed Co moments are equal, as in an antiferromagnet, and it counts as ferrimagnetic only because no symmetry relates their sites."]}, "run_times": {"this_property": ["r²SCAN+U single point, 93 runs (spin-polarised): from 39 s (24 atoms, 48 k-points) to 7.8 min (48 atoms, 24 k-points) on 16 vCPUs, summing to 4.1 h.", "r²SCAN+U single point, 3 runs (48 atoms, 24 k-points, spin-polarised): 21 to 44 min each on 16 vCPUs (Intel Xeon), summing to 90 min.", "UppASD, classical Heisenberg Monte Carlo temperature scan with the model's ground state and spin waves (4 spins and 32 couplings per cell, supercells of some thousands of spins): 36 s on 16 vCPUs (AMD EPYC).", "Together these used 89 vCPU-hours."]}}